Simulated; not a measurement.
{"formula": "Y2PdO4", "space_group": "Pbca", "property": "effective masses", "method": {"name": "r²SCAN without spin–orbit coupling or phonons, as the bare bands' conductivity masses, averaged over each edge's carriers at 300 K", "program": "The DFT code and BoltzTraP2 26.3.1"}, "notes": ["A carrier's mass is the harmonic mean over directions.", "The distance to the next band is the least at one k-point, among the states within 0.1 eV of the edge.", "Values are capped at 50 mₑ. A heavier mass is only rough, and the interpolation's noise can make it far too light.", "Coordinates of k are in the reciprocal axes of the conventional cell."], "caution": "Some of these results are doubtful; see the notes after them.", "structure": {"cell": {"a": 5.54, "b": 5.563, "c": 11.919}, "sites": [["Y", "8c", 0.0089, 0.0382, 0.3416], ["Pd", "4a", 0, 0, 0], ["O", "8c", 0.1801, 0.6809, 0.9902], ["O", "8c", 0.2421, 0.211, 0.7439]], "relaxed_in": "r²SCAN", "starting_structure": "a calculated one from the Open Quantum Materials Database"}, "values": {"electron_mass_mₑ": 2.0, "electron_masses_by_direction_mₑ": {"along a": 1.3, "along b": 1.4, "along c": "over 50"}, "electron_density_of_states_mass_mₑ": 5.0, "effective_density_of_conduction_states_at_300_K_per_cm3": 2.8e+20, "conduction_bottom_at": "Γ", "distance_to_the_next_conduction_band_eV": 0.0, "hole_mass_mₑ": 2.2, "hole_masses_by_direction_mₑ": {"along b": 1.4, "along a": 1.5, "along c": "over 50"}, "hole_density_of_states_mass_mₑ": 11, "effective_density_of_valence_states_at_300_K_per_cm3": 9.6e+20, "valence_top_at": "zone-boundary point k = (0.5, 0.5, 0.5)", "distance_to_the_next_valence_band_eV": 0.0}, "ground_state": {"method": "r²SCAN", "program": "dft", "energy_above_hull_meV_per_atom": 16, "magnetic_order": "none"}, "notes_on_the_results": {"notes": ["Electrons, whose edge lies at Γ: 1.33 mₑ along a, 1.38 along b and over 2500 along c, with a harmonic mean of 2.03. Their density-of-states mass, with all bands and valleys, is 5.04 mₑ. Two bands meet at the edge, to within 5 meV.", "Holes, whose edge lies at the zone-boundary point k = (0.5, 0.5, 0.5): 1.44 mₑ along b, 1.53 along a and 120 along c, with a harmonic mean of 2.22. Their density-of-states mass, with all bands and valleys, is 11.4 mₑ. Four bands meet at the edge, to within 5 meV.", "The gap of these bands, 0.67 eV, is well under HSE06's with spin–orbit coupling, 1.89, so their edges may be other states than the real ones, or have other shapes.", "The remaining notes are on the crystal's structure and ground state.", "In our tests on compounds of Rh, Ir, Pd, Pt or Au with oxygen or a halogen, so narrow a gap in r²SCAN was typically 45 to 65% narrower than HSE06's, which may itself be too wide."], "on_the_method": {"known_error": "These bands' gap is far from HSE06's, which our tests don't cover, and a light band's mass can then be off by a factor of two or more."}}, "run_times": {"this_property": ["r²SCAN single point with band energies, 6 runs (28 atoms, 64 k-points): from 15 s (bands at 36 k-points) to 53 s (bands at 320 k-points) on 16 vCPUs (AMD EPYC), summing to 3.4 min.", "r²SCAN single point with band energies (28 atoms, 64 k-points, bands at 2 k-points): 27 s on 4 vCPUs (AMD EPYC).", "BoltzTraP2, band interpolation and Boltzmann transport (28 atoms, 10 bands, 696 irreducible k-points): 16 s on 4 vCPUs (AMD EPYC).", "Together these used 58 vCPU-minutes."]}}